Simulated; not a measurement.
{"formula": "MgI2", "space_group": "P-3m1", "property": "relaxed structure and ground state", "method": {"name": "r²SCAN0", "program": "dft", "in_general": "The crystal is relaxed with density functional theory in a plane-wave PAW code, using r²SCAN0, a hybrid of r²SCAN with a quarter of exact exchange, with spin. DFT starts from a learned potential's guess (PET-MAD or PET-OMat) where that lies near the starting structure, and from the starting structure too where the guess goes far. A few collinear magnetic orders are tried wherever a moment survives, and the relaxation keeps the starting symmetry unless such an order lowers it. All this is at 0 K, for perfectly ordered crystals, without zero-point energy, spin–orbit coupling, a Hubbard U or long-range dispersion forces. Here r²SCAN relaxes each crystal first and searches its magnetic orders. r²SCAN0 then relaxes it again on a coarser k-mesh, and its energy is corrected to the usual mesh by the change that r²SCAN shows between the two. In HSE06, where we tested it, that leaves an error of about 2 meV per atom in an insulator, and up to 20 in a metal. Where both functionals give a crystal no moments and a gap of over 0.15 eV, and r²SCAN shows that the coarser mesh displaces its structure, that is corrected in the same way.", "caveats": ["Spin–orbit coupling, which is left out, may narrow this gap. In our tests on 207 iodides, pooled over methods from PBE and r²SCAN to hybrids and G₀W₀, it took 0.2 eV off the gap in the median, and up to 0.5."]}, "structure": {"cell": {"a": 4.171, "c": 7.17}, "sites": [["Mg", "1a", 0, 0, 0], ["I", "2d", "1/3", "2/3", 0.2309]], "relaxed_in": "r²SCAN0", "starting_structure": "a measured one from the Crystallography Open Database", "before_relaxation": {"space_group": "P-3m1", "cell": {"a": 4.154, "c": 6.862}, "sites": [["Mg", "1a", 0, 0, 0], ["I", "2d", "1/3", "2/3", 0.2424]]}}, "values": {"volume_Å3_per_atom": 36.01, "density_g_per_cm3": 4.27, "formation_energy_eV_per_atom": -1.316, "band_gap_eV": 5.67, "least_direct_gap_eV": 5.96, "magnetic_order": "none"}, "measured": ["Measured at 150 K: a = 4.154 Å and c = 6.862 Å (Brogan et al., Acta Crystallographica C, 2003; COD 2013551). The relaxed volume is 5.3% larger. In the measured cell, the relaxed fractional coordinates put every atom within 0.08 Å of its measured place."], "notes_on_the_results": {"notes": ["Relaxed MgI₂: space group P-3m1, 3 atoms in the primitive cell, 36.01 Å³ per atom, 4.27 g/cm³", "Neighbours: Mg has 6 I at 2.92 Å [MgI₆ octahedron]. I has 3 Mg at 2.92 Å.", "The strongest bonds, judged by their lengths, form layers, and the shortest contact between those is I–I at 4.55 Å.", "Formation energy: −1.316 eV per atom, from hcp Mg (space group P6_3/mmc) and solid I₂ (space group Cmce).", "Magnetism: no moments.", "r²SCAN had relaxed the crystal to 36.31 Å³ per atom.", "Band gap (r²SCAN0): 5.67 eV, indirect, from Γ to a point near k = (0, 0.48, 0.32). The least direct gap is 5.96 eV, at Γ. Spin–orbit coupling, which is left out, may narrow this gap. In our tests on 207 iodides, pooled over methods from PBE and r²SCAN to hybrids and G₀W₀, it took 0.2 eV off the gap in the median, and up to 0.5. On this structure r²SCAN's gap is 4.24 eV, and its least direct gap is 4.60 eV. Here k is in the reciprocal axes of the conventional cell."]}, "run_times": {"this_calculation": ["r²SCAN single point, 3 runs (3 atoms): from 3 s (144 k-points, spin-polarised) to 3 s (36 k-points) on 4 vCPUs (AMD EPYC), summing to 9 s.", "r²SCAN relaxation, 2 runs (3 atoms): 4 s (144 k-points, 6 steps) and 5 s (450 k-points, 3 steps) on 4 vCPUs (AMD EPYC).", "r²SCAN0 relaxation (3 atoms, 36 k-points, 4 steps): 13 s on 16 vCPUs (Intel Xeon).", "r²SCAN single point with band energies, 3 runs (3 atoms, 144 k-points): from 3 s (bands at 20 k-points) to 5 s (bands at 70 k-points) on 4 vCPUs (AMD EPYC), summing to 11 s.", "r²SCAN0 single point with band energies (3 atoms, 75 k-points, bands at 3 k-points): 8 s on 16 vCPUs (Intel Xeon).", "Together these used 7.5 vCPU-minutes."]}}